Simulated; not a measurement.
{"step": "cyclo[C(CHCH3)CHCHCHCHCH]* → cyclo[C(CHCH2)CHCHCHCHCH]* + H*", "face": "Mo(110)", "about": "Part of a network of reactions for the thermal atomic layer deposition of Mo on itself. The slab was cut from the crystal at rev-vdW-DF2's lattice (a = 3.149 Å), and is 6.7 Å thick, with its lowest 50% of atoms held. In rev-vdW-DF2's tests of this slab with Cl, CO and an adatom, a finer k-mesh than the energies' moved an energy of adsorption by up to 0.03 eV (1.5%), a wider cell (where the site was the same) by 0.02 eV (0.8%), and more held layers by 0.02 eV (0.9%), where the percentages are of those energies' mean size. ", "method": "Plane-wave PAW DFT in our DFT code. rev-vdW-DF2 made the structures and vibrations, from starts that learned potentials proposed, and r²SCAN+rVV10, optB88-vdW and RPBE are single points on those structures. optB88-vdW is close kin to rev-vdW-DF2, so their agreement shows little, and RPBE has no dispersion, so it binds large fragments too weakly. A star marks what is adsorbed. Each fragment is alone in its cell on a clean face, where a film that grows is crowded and rough. Energies are electronic, with no zero-point energy unless they say so. The slab is Mo64, with its lowest 32 atoms held, in a cell of 1.12 nm² by 22.5 Å, with a dipole correction. Its k-mesh is 2×2 shifted for structures and 3×3 for energies, which are extrapolated from a Gaussian smearing of 0.2 eV. Each energy had a search for lower electronic states. rev-vdW-DF2's also tested for a magnet, and the other methods have spin only where it found one. Wavenumbers are with the slab held still, so by the reduced mass the stretch of a bond to one of its atoms is too low, by up to about half where that atom is much the lighter. Reactants and products are each at their lowest found, and apart, from runs that aren't among those timed here. Atoms count as bonded within 1.22 times the sum of their covalent radii plus 0.1 Å, and hollows of different stacking aren't told apart.", "search": "The learned potential PET-MAD began 18 scans and 40 guesses with the bonds half made, and refined the lowest, which it also tried at 24 other places. Another learned potential climbed from 32 copies of the lowest tops. DFT tried 3 of the lowest paths, and a lower one may exist. Moves between sites and conformers are taken to be faster than the step. One calculator jumped between all these structures, which is the likely cause of any warning on its trajectory's energy.", "known_errors": ["Against 15 barriers of small molecules on Ru, Rh, Ir and NiAl, derived from measurements (three are those of functionals that match molecular beams, one of them RPBE), the mean absolute error was 0.41 eV (46% of the mean size) in rev-vdW-DF2, 0.50 (55%) in r²SCAN+rVV10, 0.35 (39%) in optB88-vdW and 0.16 (18%) in RPBE. On average rev-vdW-DF2 put the 7 from the gas 0.56 eV (77%) too low, the 5 splittings on the surface 0.29 eV (31%) too low and the 3 recombinations 0.28 eV (22%) too high. In rev-vdW-DF2, 29 differences between them of over 0.2 eV (0.87 on average) were 58% off, and 86% had the right sign. So rev-vdW-DF2 missed our pass mark (0.2 eV and 25%, with differences under 50% off and 85% right in sign). RPBE met it. Trends between faces are barely tested. No measured case had a halogen, a precursor or a large ligand, or was on Mo or a silicide.", "A random 162 steps were searched again on PET-MAD alone, about three times as hard and from another seed. In rev-vdW-DF2 its top was over 0.1 eV lower (about 14% of a typical barrier) in 24, and that much higher in 11. Only 10 of the lower ones were converged saddles that lead to the products, and those were at most 0.5 eV lower.", "As a test of the program alone, VASP made r²SCAN+rVV10 single points on the same structures for 1099 steps of smaller fragments without spin. Its barriers differed from our DFT code's by a mean 0.004 eV (0.6% of their mean size), and by at most 0.03."], "outcome": "The top is a saddle that was converged on DFT's forces, with a negative curvature along its mode. DFT relaxations from its two sides gave the structures before and after it. Those could stop at 0.05 eV/Å, so either may be a shelf and no true minimum.", "top_above_the_reactants_eV": {"rev-vdW-DF2": 0.33, "r²SCAN+rVV10": 0.36, "optB88-vdW": 0.39, "RPBE": 0.41, "range": "0.08 eV, 21% of their mean size (0.06 eV without RPBE)"}, "reaction_energy_eV": {"rev-vdW-DF2": -0.69, "r²SCAN+rVV10": -0.75, "optB88-vdW": -0.66, "RPBE": -0.6, "range": "0.15 eV, 22% of their mean size (0.09 eV without RPBE)", "signs": "agree"}, "rates": {"about": "By transition-state theory, at kT/h over the highest in free energy of the top and the two sides, with no tunnelling, diffusion or count of equivalent paths. Where two fragments meet, a constant is per site, and is to be multiplied by both coverages. The adsorbate's atoms vibrate harmonically on a rigid slab, with imaginary modes and those under 50 cm⁻¹ raised to that, which understates the entropy of what is loosely bound.", "°C": [200, 300, 400], "forward": {"rev-vdW-DF2_zero_point_change_to_the_top_eV": -0.14, "rev-vdW-DF2_prefactor_over_the_top_at_300_°C_per_s": "4.7e+12", "log10_rate_constant_per_s": {"rev-vdW-DF2": [10.6, 11.0, 11.3], "r²SCAN+rVV10": [10.3, 10.8, 11.1], "optB88-vdW": [9.9, 10.5, 10.8], "RPBE": [9.8, 10.3, 10.7], "range": [0.8, 0.7, 0.6], "range_without_RPBE": [0.7, 0.5, 0.5]}}, "backward": {"rev-vdW-DF2_zero_point_change_to_the_top_eV": -0.02, "rev-vdW-DF2_prefactor_over_the_top_at_300_°C_per_s": "1.4e+13", "log10_rate_constant_per_s": {"rev-vdW-DF2": [2.4, 4.3, 5.7], "r²SCAN+rVV10": [1.4, 3.5, 5.0], "optB88-vdW": [2.1, 4.1, 5.5], "RPBE": [2.6, 4.5, 5.8], "range": [1.2, 1.0, 0.8], "range_without_RPBE": [1.0, 0.8, 0.7]}}}, "in_rev-vdW-DF2": {"apart": {"cyclo[C(CHCH3)CHCHCHCHCH]*": "H to 1 Mo; C to 2 Mo (×3); C to 1 Mo (×4)", "cyclo[C(CHCH2)CHCHCHCHCH]*": "C to 3 Mo; C to 1 Mo (×5); C to 2 Mo (×2)", "H*": "H to 3 Mo"}, "along_the_path": {"before": {"eV_against_the_top_on_the_structures_mesh": -0.3, "parting_C1–H2_Å": 1.14, "bonded": "H to 1 Mo; C to 2 Mo (×3); C to 1 Mo (×4)"}, "top": {"eV_against_the_top_on_the_structures_mesh": 0.0, "parting_C1–H2_Å": 1.52, "bonded": "C to 1 Mo (×5); H to 1 Mo; C to 3 Mo; C to 2 Mo (×2)"}, "after": {"eV_against_the_top_on_the_structures_mesh": -0.74, "parting_C1–H2_Å": 2.68, "bonded": "C to 1 Mo (×5); H to 3 Mo; C to 2 Mo (×3)"}}, "at_the_top": {"bonds_to_the_slab_Å": {"C1–Mo(s)": [2.35], "H2–Mo(s)": [1.81], "C5–Mo(s)": [2.5, 2.53, 2.56], "C7–Mo(s)": [2.16], "C8–Mo(s)": [2.46], "C10–Mo(s)": [2.21], "C12–Mo(s)": [2.57, 2.59], "C14–Mo(s)": [2.3], "C16–Mo(s)": [2.44, 2.48]}, "own_bonds_Å": {"C1–C5": 1.48, "C5–C7": 1.48, "C7–C8": 1.44, "C8–C10": 1.46, "C10–C12": 1.45, "C12–C14": 1.43, "C7–C16": 1.46, "C14–C16": 1.47}, "bader_charge_e": -1.47, "bader_charges_e": {"C1": -0.15, "C5": -0.27, "C7": -0.14, "C8": -0.2, "C10": -0.19, "C12": -0.17, "C14": -0.18, "C16": -0.25}, "work_function_eV": {"clean": 4.84, "with_it": 3.97}, "d_band_centre_of_the_bonded_atoms_when_clean_eV": -0.21, "largest_move_of_a_slab_atom_Å": 0.15, "wavenumbers_cm-1": "996i 104 137 157 229 254 279 291 311 350 406 463 500 526 541 549 643 679 681 730 796 825 846 859 888 938 952 967 1004 1064 1071 1081 1104 1124 1203 1239 1306 1316 1348 1363 1392 1400 1717 2654 2816 2896 2975 3052 3057 3064 3073", "structure_Å": "C1 0.00 0.00 2.43; H2 0.36 -1.23 1.62; H3 -1.00 -0.22 2.82; H4 0.77 -0.33 3.14; C5 0.17 1.38 1.95; H6 -0.73 2.03 2.16; C7 1.44 2.11 2.17; C8 2.69 1.39 2.09; H9 2.68 0.31 2.34; C10 3.98 2.06 2.31; H11 4.76 1.53 2.84; C12 3.99 3.51 2.32; H13 4.87 3.99 2.74; C14 2.77 4.27 2.26; H15 2.73 5.23 2.77; C16 1.52 3.56 2.00; H17 0.58 4.11 2.25; Mo(s) -0.21 -0.37 0.13; Mo(s) -1.19 2.21 0.01; Mo(s) 1.62 2.14 0.02; Mo(s) 4.39 2.17 0.14; Mo(s) 3.44 4.69 0.10; Mo(s) 0.64 4.75 0.02"}}, "run_times": ["a search for a fragment's poses with the learned potential PET-MAD (81 atoms): 196 s on 16 vCPUs (AMD EPYC).", "a search for a step's saddles with the learned potential PET-MAD (81 atoms): 328 s on 16 vCPUs (AMD EPYC).", "rev-vdW-DF2 search for a saddle and its ends in our DFT code, with the learned potential PET-MAD choosing the steps (81 atoms): 660 s on 16 vCPUs (AMD EPYC).", "rev-vdW-DF2 relaxation of a slab in our DFT code (64 atoms): 29 s on 16 vCPUs (AMD EPYC).", "rev-vdW-DF2 single point on a slab in our DFT code, with a search for lower electronic states, 3 runs (64 to 81 atoms): 19 to 251 s each on 16 vCPUs (AMD EPYC).", "r²SCAN+rVV10 single point on a slab in our DFT code, with a search for lower electronic states, 2 runs (64 to 81 atoms): 118 to 123 s each on 16 vCPUs (AMD EPYC).", "optB88-vdW single point on a slab in our DFT code, with a search for lower electronic states, 2 runs (64 to 81 atoms): 37 to 39 s each on 16 vCPUs (AMD EPYC).", "RPBE single point on a slab in our DFT code, with a search for lower electronic states, 2 runs (64 to 81 atoms): 32 to 44 s each on 16 vCPUs (AMD EPYC).", "searches for saddles and their ends with a learned potential, and not DFT (81 atoms): 16 s on one shared H100.", "rev-vdW-DF2 force constants of an adsorbate by finite differences in our DFT code, 3 runs (81 atoms): 412 to 577 s each on 16 vCPUs (AMD EPYC)."]}